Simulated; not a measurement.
{"formula": "Fe2Co3", "space_group": "R-3m", "property": "Bader charges", "method": {"name": "r²SCAN, with Bader's analysis of the density", "program": "our DFT code", "known_error": "In our tests on over 100 crystals, our DFT code's and VASP's mean charges of an element differed by 0.01 e in the median, and by about 0.3 e at most, in perchlorates, where our DFT code's match a calculation with all the electrons."}, "notes": ["A Bader charge is not an oxidation state: in a salt it's usually smaller, and in an alloy it also counts how the atoms share the space.", "Our own script averages the atoms' charges, and gives any maximum of the density on a bond between two like atoms of a non-metal or metalloid to those atoms.", "Electrons between the atoms, as in an electride, count as an atom's unless the density has a maximum there.", "The remaining notes are on the crystal's structure and ground state.", "r²SCAN puts the magnetic metals Cr, Fe and Co too low in energy beside many of their compounds, so one that has been made can seem unstable, most of all where that element is among its competing phases.", "r²SCAN can give a metal moments that are too large, or that the real one lacks, and can choose the wrong order."], "caution": "The crystal's structure or ground state is in some doubt; see the notes after the results.", "structure": {"cell": {"a": 3.995, "c": 12.273}, "sites": [["Fe", "6c", 0, 0, 0.3993], ["Co", "3a", 0, 0, 0], ["Co", "6c", 0, 0, 0.2009]], "relaxed_in": "r²SCAN", "starting_structure": "a calculated one from the Alexandria database"}, "values": {"mean_charges_e": {"Fe": 0.22, "Co": -0.15}, "mean_basin_volumes_Å3": {"Fe": 10.9, "Co": 11.6}}, "ground_state": {"method": "r²SCAN", "program": "our DFT code", "energy_above_hull_meV_per_atom": 28, "magnetic_order": "ferromagnetic"}, "notes_on_the_results": {"notes": ["The remaining notes are on the crystal's structure and ground state.", "Another structure of this formula, one from Alexandria in space group I4/mmm, lies 28 meV per atom below the crystal."]}, "run_times": {"this_property": ["Our DFT code, r²SCAN single point with Bader charges (5 atoms, 1,600 k-points, spin-polarised): 62 s on 4 vCPUs (AMD EPYC)."]}}